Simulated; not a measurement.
{"formula": "ZnTa2O6", "space_group": "C2/m", "property": "effective masses", "method": {"name": "r²SCAN without spin–orbit coupling or phonons, as the bare bands' conductivity masses, averaged over each edge's carriers at 300 K", "program": "The DFT code and BoltzTraP2 26.3.1", "known_error": "In our tests against HSE06 with spin–orbit coupling, r²SCAN's mean masses were 8% off for the electrons of 12 semiconductors and 13% off for the holes of nine, which were mostly too light."}, "notes": ["A carrier's mass is the harmonic mean over directions.", "The distance to the next band is the least at one k-point, among the states within 0.1 eV of the edge.", "Coordinates of k are in the reciprocal axes of the conventional cell.", "The remaining notes are on the crystal's structure and ground state.", "In a wide-gap oxide of Ti, V, Nb, Ta, Mo or W, the gap in r²SCAN is typically 0 to 15% below the measured edge of absorption, by our tests."], "structure": {"cell": {"a": 9.814, "b": 3.78, "c": 6.5, "beta": 114.23}, "sites": [["Zn", "2a", 0, 0, 0], ["Ta", "4i", 0.1822, 0, 0.6461], ["O", "4i", 0.012, 0, 0.7088], ["O", "4i", 0.3035, 0, 0.431], ["O", "4i", 0.3444, 0, 0.9103]], "relaxed_in": "r²SCAN", "starting_structure": "a guess, made by putting other elements into a known structure and scaling its cell"}, "values": {"electron_mass_mₑ": 2.1, "electron_masses_by_direction_mₑ": {"along b": 1.4, "at 2° from the normal to the bc plane": 2.1, "at 2° from c": 3.4}, "electron_density_of_states_mass_mₑ": 3.3, "effective_density_of_conduction_states_at_300_K_per_cm3": 1.5e+20, "conduction_bottom_at": "zone-boundary point k = (1, 0, 0)", "distance_to_the_next_conduction_band_eV": 0.08, "hole_mass_mₑ": 2.0, "hole_masses_by_direction_mₑ": {"at 2° from c": 1.1, "along b": 3.0, "at 2° from the normal to the bc plane": 4.7}, "hole_density_of_states_mass_mₑ": 4.5, "effective_density_of_valence_states_at_300_K_per_cm3": 2.4e+20, "valence_top_at": "zone-boundary point k = (0.5, 0.5, −0.5)", "distance_to_the_next_valence_band_eV": 0.38}, "ground_state": {"method": "r²SCAN", "program": "dft", "energy_above_hull_meV_per_atom": 78, "magnetic_order": "none"}, "notes_on_the_results": {"notes": ["The remaining notes are on the crystal's structure and ground state.", "The crystal lies 78 meV per atom above another structure of this formula, a measured one (COD 2002311) in space group Pbcn."]}, "run_times": {"this_property": ["r²SCAN single point with band energies (9 atoms, 100 k-points, bands at 144 k-points): 13 s on 4 vCPUs (AMD EPYC).", "r²SCAN single point with band energies, 4 runs (9 atoms, 100 k-points): from 7 s (bands at 266 k-points) to 13 s (bands at 320 k-points) on 16 vCPUs, summing to 40 s.", "BoltzTraP2, band interpolation and Boltzmann transport (9 atoms, 4 bands, 662 irreducible k-points): 10 s on 4 vCPUs (Intel Xeon).", "Together these used 12 vCPU-minutes."]}}